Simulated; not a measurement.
{"formula": "LiAc2IrO6", "space_group": "P2_1/c", "property": "Bader charges", "method": {"name": "r²SCAN, with Bader's analysis of the density", "program": "our DFT code", "known_error": "In our tests on over 100 crystals, our DFT code's and VASP's mean charges of an element differed by 0.01 e in the median, and by about 0.3 e at most, in perchlorates, where our DFT code's match a calculation with all the electrons."}, "notes": ["A Bader charge is not an oxidation state: in a salt it's usually smaller, and in an alloy it also counts how the atoms share the space.", "Our own script averages the atoms' charges, and gives any maximum of the density on a bond between two like atoms of a non-metal or metalloid to those atoms.", "Electrons between the atoms, as in an electride, count as an atom's unless the density has a maximum there.", "The values leave out spin–orbit coupling.", "The remaining notes are on the crystal's structure and ground state.", "The ground state's two gaps alone don't show whether spin–orbit coupling has inverted the bands.", "Without a U, r²SCAN can turn an insulating oxide or halide with moments into a metal.", "The magnetic orders were compared without spin–orbit coupling, which is strong on Ir, and can change which is lowest.", "r²SCAN can give a metal moments that are too large, or that the real one lacks, and can choose the wrong order."], "caution": "The crystal's structure or ground state is in some doubt; see the notes after the results.", "values": {"mean_charges_e": {"Li": 0.91, "Ac": 2.29, "Ir": 1.94, "O": -1.24}, "mean_basin_volumes_Å3": {"Li": 2.8, "Ac": 20.1, "Ir": 10.7, "O": 12.3}}, "structure": {"cell": {"a": 5.692, "b": 5.597, "c": 9.838, "beta": 125.63}, "sites": [["Li", "2a", 0, 0, 0], ["Ac", "4e", 0.2513, 0.0201, 0.7487], ["Ir", "2d", 0.5, 0, 0.5], ["O", "4e", 0.2017, -0.0021, 0.2566], ["O", "4e", 0.2637, 0.7226, 0.0297], ["O", "4e", 0.3087, 0.2367, 0.0292]], "relaxed_in": "r²SCAN", "starting_structure": "a guess, made by putting other elements into another crystal's structure, and relaxing or resizing it with learned potentials"}, "ground_state": {"method": "r²SCAN", "program": "our DFT code", "energy_above_hull_meV_per_atom": 0, "magnetic_order": "ferromagnetic"}, "notes_on_the_results": {"notes": ["The remaining notes are on the crystal's structure and ground state.", "By the formula's charges, its Ir has four 5d electrons, and in an octahedron spin–orbit coupling usually leaves such an ion with no moment (J = 0). So the real crystal may well have no moments on Ir, and no order of them. In our tests K₂OsBr₆ and Ba₂YIrO₆ kept their moments even with the coupling, though both are really non-magnetic (Warzanowski et al., doi:10.1103/PhysRevB.108.125120, 2023; and Hammerath et al., arXiv:1707.06027, 2017)."]}, "run_times": {"this_property": ["Our DFT code, r²SCAN single point with Bader charges (20 atoms, 512 k-points, spin-polarised): 3.0 min on 16 vCPUs (Intel Xeon)."]}}